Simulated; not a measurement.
{"formula": "CuSe", "space_group": "P6_3/mmc", "property": "relaxed structure and ground state", "method": {"name": "LAK", "program": "VASP 6.6.1", "in_general": "The crystal is relaxed with density functional theory in VASP, a plane-wave PAW code, using LAK, a meta-GGA functional, with spin. DFT starts from a learned potential's guess (PET-MAD or PET-OMat) where that lies near the starting structure, and from the starting structure too where the guess goes far. A few collinear magnetic orders are tried wherever a moment survives, and the relaxation keeps the starting symmetry unless such an order lowers it. All this is at 0 K, for perfectly ordered crystals, without zero-point energy, spin–orbit coupling, a Hubbard U or long-range dispersion forces. VASP gives the energies, forces and stresses, and our own optimiser moves the atoms and the cell, with the stress corrected for the finite cutoff."}, "structure": {"cell": {"a": 4.066, "c": 17.752}, "sites": [["Cu", "2c", "1/3", "2/3", 0.25], ["Cu", "4f", "1/3", "2/3", 0.6076], ["Se", "2d", "1/3", "2/3", 0.75], ["Se", "4e", 0, 0, 0.0677]], "relaxed_in": "LAK", "starting_structure": "a calculated one from the Materials Project", "before_relaxation": {"space_group": "P6_3/mmc", "cell": {"a": 4.021, "c": 17.485}, "sites": [["Cu", "2c", "1/3", "2/3", 0.25], ["Cu", "4f", "1/3", "2/3", 0.6077], ["Se", "2d", "1/3", "2/3", 0.75], ["Se", "4e", 0, 0, 0.0695]]}}, "values": {"volume_Å3_per_atom": 21.18, "density_g_per_cm3": 5.59, "formation_energy_eV_per_atom": -0.227, "band_gap_eV": 0.0, "magnetic_order": "none"}, "notes_on_the_results": {"notes": ["Relaxed CuSe: space group P6_3/mmc, 12 atoms in the primitive cell, 21.18 Å³ per atom, 5.59 g/cm³", "Neighbours: Cu1 has 3 Se at 2.35 Å [CuSe₃ trigonal plane]. Cu2 has 4 Se (3 at 2.45 and 1 at 2.53 Å) [CuSe₄ tetrahedron]. Se1 has 5 Cu (3 at 2.35 and 2 at 2.53 Å). Se2 has 1 Se at 2.41 Å and 3 Cu at 2.45 Å. The shortest Cu–Cu distance is 3.45 Å.", "Formation energy: −0.227 eV per atom, from fcc Cu (space group Fm-3m) and trigonal Se (space group P3_121).", "Magnetism: no moments. No lower state came from starting with parallel spins.", "Band gap (LAK): none, so it is a metal. The density of states at the Fermi level, averaged over about 0.1 eV, is 0.33 per eV per atom."]}, "run_times": {"this_calculation": ["VASP, LAK single point, 4 runs (12 atoms): from 2.6 min (128 k-points, light settings) to 6.3 min (128 k-points, spin-polarised, light settings) on 4 vCPUs (Intel Xeon), summing to 17 min.", "The learned potential PET-OMat, finite-difference Hessian to precondition DFT's relaxation (12 atoms): 9 s on 4 vCPUs (Intel Xeon).", "VASP, LAK relaxation (12 atoms, 128 k-points, 9 steps): 13 min on 16 vCPUs (Intel Xeon).", "VASP, LAK single point with band energies (12 atoms, 300 k-points, bands at 66 k-points): 3.0 min on 16 vCPUs (Intel Xeon).", "Together these used 5.4 vCPU-hours."]}}